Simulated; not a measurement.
{"formula": "Gd2GeWO8", "space_group": "I-4", "property": "refractive index and optical absorption", "method": {"name": "r²SCAN by independent particles, moved to HSE06's gap, without excitons, local fields, phonons or spin–orbit coupling", "program": "dft", "known_error": "We have no test on magnets, and in our tests on 54 other crystals with direct gaps over 1.2 eV, it missed the refractive index measured below the gap by 3% on average."}, "notes": ["In a magnet one shift for all transitions is crude, and those within an ion's own shell, which colour many such crystals, are missing. If p, d or f levels of W form a band edge, spin–orbit coupling mixes them, which can brighten a weak or forbidden transition, though not one that parity forbids, and can shrink the spread between polarisations. r²SCAN misplaces the f levels of Gd, so the transitions from or to them are unreliable.", "The onsets share the error of HSE06's gap. In our tests on 35 oxides of early transition metals to which it gave over 4 eV, HSE06's gap was always wider than the measured one, mostly an edge of absorption, by 1.0 eV on average.", "Coordinates of k are in the reciprocal axes of the conventional cell.", "The remaining notes are on the crystal's structure and ground state.", "In a wide-gap oxide of Ti, V, Nb, Ta, Mo or W, the gap in r²SCAN is typically 0 to 15% below the measured edge of absorption, by our tests.", "r²SCAN can choose the wrong magnetic order, or give one to a crystal that really has none."], "values": {"refractive_index_at_long_wavelengths": 2.05, "electronic_permittivity": 4.19, "refractive_index_at_589_nm": 2.09, "refractive_index_at_589_nm_by_polarisation": {"across c": 2.11, "along c": 2.04}, "birefringence_at_long_wavelengths": 0.068, "birefringence_at_589_nm": 0.076, "abbe_number": 36, "onset_of_direct_absorption_at_1_per_μm_eV": 4.82, "onset_above_band_gap_eV": 0.23, "onset_of_direct_absorption_at_10_per_μm_eV": 4.89, "direct_absorption_at_589_nm_per_μm": 0, "efficiency_of_an_ideal_solar_cell_0.5_μm_thick_by_direct_absorption_percent": 0.0}, "structure": {"cell": {"a": 5.15, "c": 11.174}, "sites": [["Gd", "2a", 0, 0, 0], ["Gd", "2c", 0, 0.5, 0.25], ["Ge", "2b", 0, 0, 0.5], ["W", "2d", 0, 0.5, 0.75], ["O", "8g", 0.1538, 0.2436, 0.8321], ["O", "8g", 0.1658, 0.762, 0.4133]], "relaxed_in": "r²SCAN", "starting_structure": "a calculated one, made by putting other elements into a structure from the Materials Project or the Crystallography Open Database and relaxing it with the learned potential PET-OMat"}, "ground_state": {"method": "r²SCAN", "program": "dft", "energy_above_hull_meV_per_atom": 0, "magnetic_order": "ferrimagnetic"}, "notes_on_the_results": {"notes": ["Every transition is moved up by 1.14 eV, which makes the least direct gap 4.81 eV, as in HSE06. The band gap in HSE06 is 4.59 eV, and without a phonon or the flip of a spin nothing is absorbed between the two.", "The transition across r²SCAN's least direct gap, at a point near k = (0.37, 0.53, 0), is weak: its Kane energy 2|p|²/m is 0.10 eV, as a mean over polarisations (0.14 across c and 0.01 along c). The first transition at that point whose mean Kane energy is 1 eV or more lies 1.64 eV higher. But absorption is strong just above that gap, so the transition across the least direct gap doesn't describe the edge.", "Some polarisation reaches 1 per μm at 4.81 eV, and at 4.91 eV all of them do, a spread of 0.10 eV. By axis, it is first reached at 4.81 eV across c and 4.91 eV along c.", "Up to 12 eV, the mean ε₂, smoothed by 0.1 eV, has peaks of 4.7 at 8.7 eV and 6.2 at 10.2 eV.", "The remaining notes are on the crystal's structure and ground state.", "Its opposed Gd moments are equal, as in an antiferromagnet, and it counts as ferrimagnetic only because no symmetry relates their sites."]}, "run_times": {"this_property": ["HSE06 single point with band energies (12 atoms, 32 k-points, bands at 5 k-points, spin-polarised): 25 s on 16 vCPUs (Intel Xeon).", "r²SCAN single point with independent-particle optics (12 atoms, 256 k-points, 119 bands, k·p interpolation between the k-points, spin-polarised): 1.7 min on 4 vCPUs (Intel Xeon).", "r²SCAN single point with independent-particle optics (12 atoms, 256 k-points, 1 k-point for the optics, 50 empty bands, spin-polarised): 88 s on 4 vCPUs (AMD EPYC).", "Together these used 19 vCPU-minutes."]}}